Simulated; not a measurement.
{"formula": "ZrNiRhPt", "space_group": "Pmmm", "property": "relaxed structure and formation energy", "method": {"name": "r²SCAN", "program": "dft", "known_error": "On magnetic metals in our tests, it missed measured formation enthalpies by 0.08 eV per atom and volumes by 2% on average. Its competing phases and elements may have used any of our builds. Put on one zero, their energies agreed within 0.13 meV per atom in nine of ten, but about one magnetic run in fifty ended in another state."}, "notes": ["A learned potential took the relaxation's first steps, and DFT finished it. No distortion of lower symmetry was looked for, except any that an order of spins or orbitals brings, so the crystal may be unstable against one.", "The values with spin–orbit coupling rest on a further run, with no atom moved and the spins started along c. All the others leave it out.", "The hull is built from a list of measured and predicted phases of these elements, in the same method. Most of those were relaxed by a learned potential and then loosely by DFT, which in a few left the potential's cell as it was.", "In our tests the cohesive energies of 22 transition metals missed by 0.4 eV per atom on average, and a compound carries its elements' errors in proportion.", "The states at the Fermi level are averaged over about 0.1 eV.", "The formation energy is relative to ω-Zr (lower in r²SCAN than its usual form), ferromagnetic fcc Ni, fcc Rh and fcc Pt.", "Our list of phases has no other structure of this formula, so none was compared.", "r²SCAN can give a metal moments that are too large, or that the real one lacks, and can choose the wrong order."], "structure": {"cell": {"a": 3.818, "b": 3.862, "c": 4.025}, "sites": [["Zr", "1a", 0, 0, 0], ["Ni", "1g", 0, 0.5, 0.5], ["Rh", "1f", 0.5, 0.5, 0], ["Pt", "1d", 0.5, 0, 0.5]], "relaxed_in": "r²SCAN", "before_relaxation": {"source": "a calculated one from the Alexandria database", "space_group": "Pmmm", "cell": {"a": 3.873, "b": 3.903, "c": 4.044}, "sites": [["Zr", "1a", 0, 0, 0], ["Ni", "1g", 0, 0.5, 0.5], ["Rh", "1f", 0.5, 0.5, 0], ["Pt", "1d", 0.5, 0, 0.5]]}}, "values": {"formation_energy_eV_per_atom": -0.823, "energy_above_hull_meV_per_atom": 0, "cohesive_energy_eV_per_atom": 6.19, "band_gap_eV": 0.0, "states_at_fermi_level_per_eV_per_atom": 0.47, "unenhanced_sommerfeld_coefficient_mJ_per_K2_per_mol_of_atoms": 1.12, "density_g_per_cm3": 12.53, "volume_Å3_per_atom": 14.84, "magnetic_order": "ferromagnetic", "kind_of_order_is_decided_in_this_method": true, "net_moment_μB_per_formula_unit": 0.61, "formation_energy_with_spin_orbit_eV_per_atom": -0.815, "band_gap_with_spin_orbit_eV": 0.0, "states_at_fermi_level_with_spin_orbit_per_eV_per_atom": 0.47, "dimensions_of_bonding": 3, "is_polar": false, "nearest_neighbours_Å": {"Ni–Pt": 2.72, "Zr–Rh": 2.72}, "neighbours": {"Zr": "4 Rh at 2.72 Å, 4 Pt at 2.77 Å and 4 Ni at 2.79 Å [cuboctahedron]", "Ni": "4 Pt at 2.72 Å, 4 Rh at 2.77 Å and 4 Zr at 2.79 Å [cuboctahedron]", "Rh": "4 Zr at 2.72 Å, 4 Ni at 2.77 Å and 4 Pt at 2.79 Å [cuboctahedron]", "Pt": "4 Ni at 2.72 Å, 4 Zr at 2.77 Å and 4 Rh at 2.79 Å [cuboctahedron]"}, "shortest_distances_of_other_pairs_Å": {"Zr–Zr": 3.82, "Ni–Ni": 3.82, "Rh–Rh": 3.82, "Pt–Pt": 3.82}, "lowest_mixture_of_other_formulas": [{"formula": "ZrNi2Pt", "space_group": "Cmcm", "share_of_atoms": 0.5, "formation_energy_eV_per_atom": -0.709, "structure_is_by_analogy": true}, {"formula": "ZrRh2Pt", "space_group": "P4/mmm", "share_of_atoms": 0.5, "formation_energy_eV_per_atom": -0.912, "structure_is_from": "Alexandria"}], "energy_above_that_mixture_meV_per_atom": -12}, "notes_on_the_results": {"notes": ["The relaxed crystal is itself among the listed phases, one from Alexandria."]}, "run_times": {"relaxation_and_ground_state": ["The learned potential PET-OMat, first guess at the structure, which DFT may not use (4 atoms): 9 s on 4 vCPUs (AMD EPYC).", "r²SCAN single point, 16 runs: from 7 s (4 atoms, 150 k-points, spin-polarised) to 52 s (8 atoms, 350 k-points, spin-polarised, light settings) on 4 vCPUs (AMD EPYC), summing to 5.7 min.", "r²SCAN single point, 2 runs (8 atoms, spin-polarised): 11 s (7×7×7 k-mesh, light settings) and 29 s (12×12×12 k-mesh) on 16 vCPUs (AMD EPYC).", "r²SCAN relaxation, 3 runs (spin-polarised, 5 steps): from 10 s (4 atoms, 588 k-points) to 27 s (4 atoms, 3,456 k-points) on 16 vCPUs (AMD EPYC), summing to 48 s.", "r²SCAN single point (8 atoms, 350 k-points, spin-polarised, light settings): 38 s on 16 vCPUs (AMD EPYC).", "r²SCAN single point with band energies (4 atoms, 3,456 k-points, bands at 576 k-points, spin-polarised): 18 s on 16 vCPUs (AMD EPYC).", "r²SCAN single point with density of states (4 atoms, 2,662 k-points, spin-polarised): 16 s on 16 vCPUs (AMD EPYC).", "r²SCAN+SOC single point with density of states (4 atoms, 2,662 k-points): 37 s on 16 vCPUs (AMD EPYC).", "Together these used 76 vCPU-minutes."]}}